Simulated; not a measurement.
{"formula": "SrLaCoO4", "space_group": "I4mm", "property": "surface energy and band edges", "of": {"face": "(0 0 1)", "terminations": ["O, with Sr at 0.30 Å beneath it as cut", "O, with La at 0.24 Å beneath it as cut"]}, "method": {"name": "r²SCAN+U (U = 2.3 eV on Co) on a slab", "program": "dft"}, "notes": ["The cut breaks 6.9 La–O (2.41 Å) and 6.9 Sr–O (2.48 Å) bonds per nm², for the two new faces together.", "The slab's two sides differ, so its energy and stress are their means, and any pair of numbers is in the order of the terminations.", "With a U, the d or f electrons at a face may have several states, and no other was sought.", "The slab is bare and stoichiometric. A learned potential (PET-OMat) chose its cut.", "The remaining notes are on the crystal's structure and ground state.", "In a compound of low-spin Fe, Co or Ni without moments, the gap in r²SCAN+U can be too wide as well as too narrow."], "caution": "Some of these results are doubtful; see the notes after them.", "structure": {"cell": {"a": 3.801, "c": 12.308}, "sites": [["Sr", "2a", 0, 0, 0], ["La", "2a", 0, 0, 0.2797], ["Co", "2a", 0, 0, 0.6352], ["O", "2a", 0, 0, 0.4755], ["O", "2a", 0, 0, 0.7988], ["O", "4b", 0, 0.5, 0.1455]], "relaxed_in": "r²SCAN+U (U = 2.3 eV on Co)", "starting_structure": "a calculated one from the Materials Project", "slab": {"atoms": 28, "thickness_A": 24.6, "surface_cell": {"a": 3.8, "b": 3.8, "gamma": 90.0}}}, "values": {"mean_surface_energy_J_per_m2": null, "ionisation_energy_eV": null, "electron_affinity_eV": null}, "ground_state": {"method": "r²SCAN+U", "program": "dft", "energy_above_hull_meV_per_atom": 6, "magnetic_order": "none"}, "notes_on_the_results": {"notes": ["As cut, the slab has an electric field inside, from a polar cut or from charge that passes between its sides, and it wasn't relaxed. Another termination of this face needn't have one. Such a field tilts a slab's levels, and makes its energy depend on its thickness. So its figures are unreliable, and none is given as a value.", "The remaining notes are on the crystal's structure and ground state.", "The crystal lies 6 meV per atom above another structure of this formula, one from our own calculations in space group C2/m."], "on_the_method": {"known_error": "None applies, since it gives no value."}}, "run_times": {"this_property": ["The learned potential PET-OMat, first guess at the structure, which DFT may not use (7 atoms): 12 s on 4 vCPUs (AMD EPYC).", "The learned potential PET-OMat, screening and relaxations of candidate slabs, 5 runs (at most 128 atoms): from 45 s (1 face) to 5.8 min (13 faces) on 16 vCPUs (AMD EPYC), summing to 11 min.", "r²SCAN+U single point, 16 runs: from 14 s (7 atoms, 144 k-points) to 4.3 min (7 atoms, 2,673 k-points) on 4 vCPUs (Intel Xeon), summing to 22 min.", "r²SCAN+U single point, 22 runs: from 23 s (42 atoms, 18 k-points, cell with vacuum) to 12 min (112 atoms, 54 k-points, cell with vacuum) on 16 vCPUs, summing to 64 min.", "r²SCAN+U relaxation in a fixed cell, 8 runs (cell with vacuum): from 22 s (42 atoms, 9 k-points, 5 steps) to 9.0 min (112 atoms, 12 k-points, 8 steps) on 16 vCPUs, summing to 30 min.", "r²SCAN+U single point with band energies, 3 runs (cell with vacuum): from 56 s (42 atoms, 12 k-points, bands at 29 k-points) to 27 min (112 atoms, 54 k-points, bands at 17 k-points) on 16 vCPUs, summing to 33 min.", "r²SCAN+U single point with band energies, 2 runs (7 atoms, bands at 1 k-point): 8 s (72 k-points) and 9 s (147 k-points) on 4 vCPUs (Intel Xeon).", "HSE06 single point with band energies (7 atoms, 147 k-points, bands at 4 k-points): 15 s on 16 vCPUs (Intel Xeon).", "HSE06 single point, 3 runs (cell with vacuum): from 67 s (28 atoms, 6 k-points) to 6.8 min (70 atoms, 6 k-points) on 16 vCPUs (Intel Xeon), summing to 14 min.", "Together these used 42 vCPU-hours.", "These runs were for 8 cuts of its faces together."]}}